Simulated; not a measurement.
{"formula": "Y6NiGe2", "space_group": "P-62m", "property": "orbital make-up of the electronic states", "method": {"name": "r²SCAN, with Löwdin's projections of the states", "program": "our DFT code", "known_error": "In our tests on 61 crystals, our DFT code and VASP agreed within 0.05 eV on a centre and 1 point on a share nine times in ten, but another choice of orbitals often changes a share by 10 to 60% of itself, and typically moves a centre by 0.1 eV, or by 0.3 for an early metal's d and 0.7 for a metal's p."}, "notes": ["Our DFT code projects the states on free atoms' orbitals, made orthogonal by Löwdin's method, and our own script averages over energy, so counts and shares are approximate.", "A shell's centre is the mean energy of the middle 80% of its filled states, over all its element's atoms, and its marks are the means around their 10% and 90% points. Its count includes its share of the bonds, so a formally empty shell has one too.", "Energies are from the Fermi level, and states are counted down to −12 eV, or −17 for Y 4d, Ge 4s and Ge 4p. A shell may have gaps between its marks, so its centre is a mean and needn't be a level. Weight in a distant band can pull a mark far out, and the centre too.", "Densities of states are of both spins, and are converged to about 5%, except beside narrow peaks and in dips. Those at the Fermi level are averaged over about 0.1 eV, so beside a steep edge they take in its tail.", "The rest of the states lies in shells that aren't named, such as most elements' outer s, or in no orbital, as between the atoms. Most metals' empty p shells aren't projected on, so their neighbours' counts and shares take in part of that weight.", "The d shell of Y is wide enough to take in part of the neighbours' states, so its weight in the filled states and at the Fermi level can be too high.", "The remaining notes are on the crystal's structure and ground state.", "r²SCAN can give a metal moments that are too large, or that the real one lacks, and can choose the wrong order."], "values": {"filled_shells": {"Y 4d": {"electrons_per_atom": 2.0, "centre_eV": -1.46, "lower_mark_eV": -4.2, "upper_mark_eV": -0.2}, "Ni 3d": {"electrons_per_atom": 8.8, "centre_eV": -1.82, "lower_mark_eV": -2.2, "upper_mark_eV": -1.3}, "Ge 4s": {"electrons_per_atom": 1.4, "centre_eV": -8.15, "lower_mark_eV": -8.6, "upper_mark_eV": -6.7}, "Ge 4p": {"electrons_per_atom": 3.3, "centre_eV": -1.94, "lower_mark_eV": -3.2, "upper_mark_eV": -0.6}}, "states_at_the_fermi_level_per_eV_per_atom": 0.77, "mean_states_per_eV_per_atom_in_ranges_from_the_fermi_level": {"−1.5 to 0 eV": 0.77, "−0.3 to 0 eV": 0.9, "0 to 0.3 eV": 0.48, "0 to 1.5 eV": 0.82}, "shares_at_the_fermi_level_percent": {"Y 4d": 71, "Ge 4p": 9, "Ni 3d": 6, "Ge 4s": 1, "the rest": 13}, "states_at_the_fermi_level_per_eV_per_atom_of_its_element": {"Y 4d": 0.82, "Ni 3d": 0.43, "Ge 4s": 0.023, "Ge 4p": 0.32}}, "structure": {"cell": {"a": 7.959, "c": 4.139}, "sites": [["Y", "3f", 0.4074, 0, 0], ["Y", "3g", 0.7492, 0, 0.5], ["Ni", "1a", 0, 0, 0], ["Ge", "2d", "1/3", "2/3", 0.5]], "relaxed_in": "r²SCAN", "starting_structure": "a calculated one from the Open Quantum Materials Database"}, "ground_state": {"method": "r²SCAN", "program": "our DFT code", "energy_above_hull_meV_per_atom": 69, "magnetic_order": "ferromagnetic"}, "notes_on_the_results": {"notes": ["Within 1.5 eV of the Fermi level the density of states, per eV and atom and averaged over about 0.1 eV, is highest (1.54) at the lower end of that range. Within 1.5 eV of the Fermi level it is lowest (0.35) at −1.20 eV."]}, "run_times": {"this_property": ["Our DFT code, r²SCAN single point with density of states (9 atoms, 225 k-points, 1,600-point k-mesh for the density of states, spin-polarised): 45 s on 16 vCPUs (AMD EPYC)."]}}